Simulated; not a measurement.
{"formula": "ZrRhAl", "space_group": "Pnma", "property": "plasma frequency and Fermi velocity", "method": {"name": "r²SCAN", "program": "The DFT code and BoltzTraP2 26.3.1", "known_error": "In our tests on 28 metals, its plasma frequencies missed the measured ones by 13% in the median and were mostly too high, most of all in the magnets Fe and FeSn, at 1.7 and 2.6 times the measured."}, "notes": ["BoltzTraP2 interpolated the bands from 2934 irreducible k-points. The sums over the Fermi surface are at 300 K, without spin–orbit coupling. The plasma frequency is Drude's, unscreened. All electrons are taken to have one mean free path λ, which isn't calculated. Correlations that make electrons heavier are left out."], "structure": {"cell": {"a": 6.401, "b": 4.299, "c": 7.491}, "sites": [["Zr", "4c", 0.0257, 0.25, 0.1812], ["Rh", "4c", 0.2483, 0.25, 0.8925], ["Al", "4c", 0.1419, 0.25, 0.5643]], "relaxed_in": "r²SCAN", "starting_structure": "a calculated one from the Open Quantum Materials Database"}, "values": {"plasma_frequency_eV": 3.41, "rms_fermi_velocity_1e5_m_per_s": 3.87, "resistivity_times_mean_free_path_1e-16_ohm_m2": 17.5, "lowest_plasma_frequency_eV": 2.65, "highest_plasma_frequency_eV": 3.83, "resistivity_times_mean_free_path_along_best_axis_1e-16_ohm_m2": 14.2, "resistivity_times_mean_free_path_along_worst_axis_1e-16_ohm_m2": 25.9}, "ground_state": {"method": "r²SCAN", "program": "dft", "energy_above_hull_meV_per_atom": 0, "magnetic_order": "none"}, "notes_on_the_results": {"notes": ["The plasma frequency is 3.83 eV along b, 3.64 along a and 2.65 along c, with a root mean square of 3.41. On their own k-mesh, these sums have 0.51 states per eV and atom at the Fermi level.", "The resistivity times λ is 14.2 × 10⁻¹⁶ Ω m² along b, 16.0 along a and 25.9 along c, with a harmonic mean of 17.5."]}, "run_times": {"this_property": ["r²SCAN single point with band energies, 11 runs (12 atoms, 224 k-points): from 10 s (bands at 75 k-points) to 30 s (bands at 1,176 k-points) on 16 vCPUs (AMD EPYC), summing to 3.3 min.", "BoltzTraP2, band interpolation and Boltzmann transport, 5 runs (12 atoms, 8 bands): from 5 s (75 irreducible k-points) to 76 s (2,934 irreducible k-points) on 4 vCPUs (AMD EPYC), summing to 1.7 min.", "Together these used 60 vCPU-minutes."]}}